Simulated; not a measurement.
{"formula": "Ag2HgSiTe4", "space_group": "I-42m", "property": "infrared spectrum", "method": {"name": "r²SCAN+rVV10, from the harmonic vibrations at Γ and the Born charges, with the response to a field in r²SCAN", "program": "dft", "known_error": "In our tests of r²SCAN on 200 measured infrared and Raman lines of 41 crystals, half of the frequencies were within 1.6% and nine in ten within 7%, soft ones worst, but no intensity was compared with a measurement."}, "notes": ["By symmetry, the optical modes are 2A1 + 2B1, seen in Raman spectra alone; 4B2 + 6E, seen in both Raman and infrared spectra; and A2, seen in neither.", "Only a few kinds of bond are examined in naming a mode's motion, so it may also stretch others.", "The lines are at their harmonic, transverse frequencies. Stability away from Γ wasn't calculated. Intensities are areas, averaged over directions and for a mole of the formula as it's written. A relative one has the largest as 100, and is null where symmetry forbids the line. Brackets give the direction of the field that is absorbed. Only the main shares of the kinetic energy are given.", "The remaining notes are on the crystal's structure and ground state.", "r²SCAN+rVV10 puts Cu's and Ag's filled d levels too high, so such a compound's gap is typically 0.6 to 1.1 eV too narrow, and can close.", "With spin–orbit coupling a gap in r²SCAN+rVV10 is usually too narrow, so it needn't be nearer the real one than the gap without."], "caution": "Some of these results are doubtful; see the notes after them.", "values": {"infrared_active_lines": 10, "strongest_line_cm-1": null}, "structure": {"cell": {"a": 6.278, "c": 12.58}, "sites": [["Ag", "4d", 0, 0.5, 0.25], ["Hg", "2a", 0, 0, 0], ["Si", "2b", 0, 0, 0.5], ["Te", "8i", 0.2271, 0.2271, 0.378]], "relaxed_in": "r²SCAN+rVV10", "starting_structure": "a calculated one, made by putting other elements into a structure from the Materials Project or the Crystallography Open Database and relaxing it with the learned potential PET-OMat"}, "ground_state": {"method": "r²SCAN+rVV10", "program": "dft", "energy_above_hull_meV_per_atom": 15, "magnetic_order": "none"}, "notes_on_the_results": {"notes": ["In r²SCAN+rVV10 the least direct gap is only 0.23 eV, under our limit of 0.3 eV, below which the response to a field may not be converged. So the spectrum's numbers are only as calculated, and none but the number of lines counts as a value.", "The Born charges, as means over directions and each element's atoms, are 1.17 for Ag, 3.02 for Hg, 2.35 for Si and −1.93 for Te. A line's dipole needn't follow from the mean Born charges, since their principal values run from 2.06 to 3.50 for Hg and from −3.19 to −1.06 for Te.", "The lowest frequency is too near zero to tell whether the crystal would distort, since for such a vibration a real one under 20 cm⁻¹ can't be told from an imaginary one.", "Spin–orbit coupling closes the gap in r²SCAN+rVV10, so these values, which leave it out, may be far off."]}, "run_times": {"this_property": ["r²SCAN+rVV10 finite-difference Γ-point phonons with their ground state, 2 runs (8 atoms): 52 s (147 k-points) and 3.1 min (600 k-points) on 16 vCPUs (AMD EPYC).", "r²SCAN DFPT permittivity and Born charges with their ground state (8 atoms, 147 k-points, 10×10×10 k-mesh for the density and further k-points of its own for the field's response): 61 s on 16 vCPUs (AMD EPYC).", "Together these used 80 vCPU-minutes."]}}